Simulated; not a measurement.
{"formula": "TiRuRhGa", "space_group": "F-43m", "property": "surface energy and work function", "of": {"face": "(1 0 0)", "termination": "half a plane of RuRh, with TiGa at 1.51 Å beneath it as cut"}, "method": {"name": "r²SCAN on a slab", "program": "dft", "known_error": "In our r²SCAN tests, work functions were 0.2 eV too low on average and up to 0.7 (37 faces of 16 crystals), and five elements' mean surface energies within 21% of measurement; compounds' are untested."}, "notes": ["The surface stress is rough: in our test on one face of a metal, it went from 0.8 to 1.9 N/m with the mesh and the thickness.", "The cut leaves half of one plane on each side, and a face that ends in a whole plane can have very different values.", "The cut breaks 21.8 Ru–Rh (3.03 Å), 10.9 Rh–Ga (2.62 Å), 10.9 Ru–Ga (2.62 Å), 10.9 Ti–Ga (3.03 Å), 10.9 Ti–Rh (2.62 Å) and 10.9 Ti–Ru (2.62 Å) bonds per nm², for the two new faces together.", "The slab is bare and stoichiometric. A learned potential (PET-OMat) chose its cut and starting positions, from which r²SCAN relaxed it. A reconstruction may have been missed, and no other thickness was tried."], "values": {"surface_energy_J_per_m2": 2.77, "work_function_eV": 3.58, "tensile_surface_stress_averaged_over_directions_N_per_m": 2.5, "outer_atoms_move_out_from_slab_middle_A": {"Ru": -0.25, "Rh": -0.23}}, "structure": {"cell": {"a": 6.054}, "sites": [["Ti", "4a", 0, 0, 0], ["Ru", "4c", 0.25, 0.25, 0.25], ["Rh", "4d", 0.75, 0.75, 0.75], ["Ga", "4b", 0.5, 0.5, 0.5]], "relaxed_in": "r²SCAN", "starting_structure": "a calculated one from the Alexandria database", "slab": {"atoms": 40, "thickness_A": 15.1, "surface_cell": {"a": 6.05, "b": 6.05, "gamma": 90.0}}}, "ground_state": {"method": "r²SCAN", "program": "dft", "energy_above_hull_meV_per_atom": 0, "magnetic_order": "none"}, "notes_on_the_results": {"notes": ["Another cut of this face gives 2.89 J/m², as the mean of its two sides."]}, "run_times": {"this_property": ["The learned potential PET-OMat, first guess at the structure, which DFT may not use (4 atoms): 9 s on 4 vCPUs (AMD EPYC).", "The learned potential PET-OMat, screening and relaxations of candidate slabs, 3 runs (at most 112 atoms): from 19 s (1 face) to 55 s (8 faces) on 16 vCPUs, summing to 1.7 min.", "r²SCAN relaxation in a fixed cell, 6 runs (cell with vacuum): from 24 s (16 atoms, 81 k-points, 5 steps) to 2.2 min (40 atoms, 36 k-points, 6 steps) on 16 vCPUs (Intel Xeon), summing to 7.9 min.", "r²SCAN single point, 6 runs: from 18 s (20 atoms, 169 k-points, cell with vacuum) to 2.3 min (32 atoms, 104 k-points, cell with vacuum) on 16 vCPUs, summing to 7.5 min.", "r²SCAN single point, 5 runs: from 52 s (16 atoms, 169 k-points, cell with vacuum) to 2.4 min (4 atoms, 3,627 k-points) on 4 vCPUs (Intel Xeon), summing to 7.0 min.", "Together these used 5.0 vCPU-hours.", "These runs were for 6 cuts of its faces together."]}}